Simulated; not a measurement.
{"material": "amorphous SiO₂/largely crystalline HfO₂ with an oxide layer of 50% Ca and 50% Mg", "family": "dipole layers between amorphous silica and largely crystalline hafnia", "design": {"dopant": "Mg", "codopant": "Ca", "share": 50}, "added_cations_1e14_per_cm2": {"Ca": 3.63, "Mg": 3.63}, "method": "Learned potentials made this structure. NEP89 quenched the two films, and PET-MAD relaxed them, and then, with every mass set to 25 u, melted the middle of the stack at 5000 K, held it at 3200 K for 4.5 ps, cooled it to 1400 K in 9 ps and then to 100 K, and relaxed it. r²SCAN at 500 eV (PAW, Γ point, dipole correction) then relaxed it for up to 12 steps, towards 0.12 eV/Å. Atoms tagged 0 stayed where the potentials put them, and those tagged 2 moved as one body. The undoped stacks' and crystalline oxides' values were calculated beforehand in the DFT code, with the same PAW files. A threshold shift is the vacuum step of a blank, which is the same stack with a layer of HfO₂, less this stack's.", "check_against_measurements": "This method missed its check: for six elements, differences between mean shifts were 0.32 V off, where 0.25 was allowed and predicting no change gives 0.44. That supports a large change's direction, and not its size. The other quantities are unchecked. No measured shift was compared for Ca.", "limits": "There is no silicon channel, gate metal or fixed charge, and the layer was put at the interface by hand. The potentials have no explicit long-range electrostatics. PET-MAD's energies favour large dipoles more than r²SCAN's do, so it probably exaggerates differences between layers. The slab's free faces can set its gap. The melt's height is fixed by an assumed volume for each oxide, which the added thickness mostly repeats.", "note": "This is one small glass. Its step scatters from glass to glass by 0.6 to 1.2 V, depending on the layer, so only the mean of many is a prediction. A state's shares are as the DFT code divides it among the atoms, and another division would give other shares.", "zero_of_the_shifts": "The blank only adds HfO₂ to HfO₂, which should shift nothing, yet its vacuum step lies 0.26 ± 0.05 V from that of the stack with no layer, for an unknown cause. So the zero of these shifts is unsure by about that much, and those from the blank were mostly more negative than the measured ones.", "threshold_shift_of_all_cells_V": {"mean": -0.598, "standard_error": 0.076, "cells": 128, "mean_from_the_stack_with_no_layer": -0.333}, "r2SCAN": {"vacuum_step_hafnia_less_silica_eV": -0.26, "slab_gap_eV": 4.397, "highest_filled_state_shares": {"O": 0.95, "Si": 0.02, "Hf": 0.01, "Ca": 0.01, "Mg": 0.01}, "lowest_empty_state_shares": {"O": 0.66, "Si": 0.16, "Hf": 0.08, "Ca": 0.07, "Mg": 0.02}, "threshold_shift_V": -0.885, "largest_force_left_eV_per_angstrom": 1.052, "dopants": {"Ca": {"effective_coordination_number": 4.82, "oxygen_bond_angstrom": 2.368, "share_of_its_oxygens_on_Si": 0.73, "share_of_its_oxygens_on_Hf": 0.5}, "Mg": {"effective_coordination_number": 4.16, "oxygen_bond_angstrom": 2.035, "share_of_its_oxygens_on_Si": 0.75, "share_of_its_oxygens_on_Hf": 0.38}}, "Si_O_Si_bridges": 39, "oxygens_on_one_Si": 18, "O_O_bonds": 0}, "structure_from_the_learned_potentials": {"cell_angstrom": [10.5, 10.5, 28.0], "elements": "O O O O O O O O O Si O O Si Si O Si Si Si O O O O O O O Si O O O O O Si O O O O O O O O O O Si Si Si O Si O O O Si O O O Si Si O O Si Si Si O Si O Si Si O O Si O Si Si O Hf O O Hf Hf Hf O O Hf Hf O O O O Hf O O O O Hf Hf Hf Hf Hf O O O O Hf Hf O O O Hf O Hf O O O Hf Hf O O Hf O O Hf O Hf O O O Hf Hf O O O O O O Hf O O O O O O O O O O O Ca Mg O Ca Ca O Ca Mg Mg O O O O Mg O", "tags": "0110111011010100010100100010011100100001110011011111110100010000010011112111221212211112112211111122211222221222112122222212122111112212221211111111111111111111", "positions_angstrom": [[2.528, 2.356, 7.606], [2.73, 7.809, 10.82], [9.379, 0.665, 10.263], [9.384, 2.866, 5.333], [0.797, 4.713, 14.798], [3.475, 4.38, 15.232], [9.09, 8.624, 10.594], [5.701, 1.542, 7.991], [4.493, 2.176, 10.368], [1.524, 7.758, 9.777], [9.777, 0.232, 5.602], [0.557, 6.63, 10.399], [1.121, 2.605, 8.38], [9.125, 0.422, 15.637], [4.651, 5.591, 5.063], [5.046, 5.304, 8.217], [5.757, 1.38, 6.378], [9.81, 9.742, 9.648], [10.267, 6.33, 7.418], [0.327, 4.171, 11.523], [6.161, 8.542, 7.72], [0.676, 4.146, 8.223], [2.362, 10.031, 14.036], [8.3, 8.687, 6.051], [2.06, 7.514, 8.204], [2.782, 2.344, 5.987], [3.171, 10.353, 11.548], [6.246, 7.569, 5.278], [6.214, 5.723, 7.185], [6.734, 7.85, 10.234], [0.892, 9.288, 9.729], [10.068, 5.441, 10.964], [2.756, 3.814, 5.299], [6.211, 10.37, 5.904], [7.146, 2.052, 10.069], [10.495, 1.789, 7.538], [9.468, 9.701, 8.057], [2.093, 6.323, 5.894], [4.251, 1.66, 5.765], [4.6, 9.184, 9.827], [1.506, 2.153, 9.851], [7.502, 7.833, 12.7], [6.706, 8.83, 6.224], [8.045, 3.649, 5.919], [3.851, 8.86, 11.31], [4.54, 1.037, 13.622], [3.29, 5.213, 5.882], [2.008, 8.381, 17.602], [2.826, 4.628, 12.792], [4.776, 6.652, 9.07], [3.046, 0.596, 13.022], [5.644, 4.066, 9.053], [10.041, 1.46, 14.848], [9.003, 5.75, 12.163], [1.117, 7.121, 6.932], [8.04, 1.172, 11.125], [1.428, 1.684, 5.338], [7.371, 4.934, 5.091], [9.78, 4.975, 8.184], [2.336, 5.123, 14.26], [6.162, 5.963, 5.58], [6.855, 2.518, 5.943], [9.676, 9.382, 6.486], [8.59, 4.231, 7.359], [10.389, 1.69, 5.906], [5.589, 8.05, 9.148], [3.717, 4.89, 7.412], [0.492, 8.458, 6.241], [8.249, 6.526, 13.361], [9.155, 5.172, 9.642], [5.74, 2.471, 9.411], [7.621, 8.667, 11.307], [3.595, 9.129, 22.937], [5.42, 1.712, 18.874], [9.958, 6.346, 16.98], [8.813, 3.888, 16.411], [1.846, 2.728, 22.507], [1.847, 7.977, 22.504], [3.345, 4.254, 17.284], [7.098, 6.688, 22.873], [6.108, 2.784, 15.227], [3.595, 5.313, 21.406], [5.346, 7.976, 22.505], [5.024, 0.854, 17.108], [1.782, 0.34, 17.144], [7.609, 0.004, 15.17], [10.122, 9.578, 15.75], [0.1, 0.063, 21.406], [5.287, 4.79, 17.24], [0.116, 7.974, 19.242], [0.094, 3.879, 22.93], [5.345, 9.443, 21.117], [1.763, 1.697, 18.676], [8.6, 1.797, 18.854], [5.542, 6.35, 18.572], [0.049, 9.444, 17.852], [5.716, 0.756, 15.235], [4.573, 9.434, 15.597], [0.097, 6.689, 22.873], [3.598, 1.439, 22.879], [1.847, 4.192, 21.115], [7.007, 4.552, 16.033], [3.721, 9.586, 17.475], [8.849, 9.447, 21.113], [1.849, 1.466, 20.925], [8.85, 6.718, 20.919], [8.846, 2.726, 22.5], [0.097, 9.13, 22.931], [8.912, 6.813, 18.664], [7.094, 3.877, 22.926], [5.343, 1.464, 20.919], [7.098, 1.437, 22.87], [0.101, 4.323, 17.238], [1.698, 6.768, 18.822], [5.346, 6.715, 20.921], [1.716, 3.007, 17.05], [5.345, 2.727, 22.5], [8.846, 4.196, 21.112], [8.852, 1.467, 20.917], [0.096, 5.312, 21.405], [1.849, 6.714, 20.922], [7.097, 0.061, 21.404], [0.169, 0.32, 19.291], [3.596, 3.88, 22.932], [0.095, 5.409, 19.207], [7.096, 5.312, 21.405], [3.596, 0.062, 21.41], [4.854, 8.143, 18.168], [1.86, 5.569, 17.212], [4.555, 8.405, 12.627], [3.585, 5.657, 19.124], [3.57, 0.237, 19.218], [1.849, 9.441, 21.113], [8.848, 7.979, 22.501], [7.252, 5.717, 19.38], [3.596, 6.687, 22.877], [0.097, 1.438, 22.876], [5.344, 4.194, 21.11], [8.646, 8.628, 17.899], [7.097, 9.128, 22.93], [7.045, 0.459, 19.33], [6.99, 2.874, 18.423], [9.27, 7.16, 14.404], [7.122, 6.438, 17.039], [3.623, 2.803, 18.735], [9.827, 3.253, 13.444], [0.409, 6.675, 15.246], [7.237, 10.234, 11.473], [7.86, 8.183, 15.85], [3.222, 0.719, 9.412], [10.385, 2.834, 18.706], [4.602, 3.355, 13.428], [1.188, 0.456, 15.23], [1.995, 3.261, 11.472], [2.226, 1.954, 12.908], [2.308, 6.766, 14.506], [9.054, 0.765, 17.228], [8.36, 2.014, 12.408], [3.492, 8.354, 14.243], [7.256, 5.496, 14.21]]}, "structure_after_r2SCAN": {"cell_angstrom": [10.5, 10.5, 28.0], "elements": "O O O O O O O O O Si O O Si Si O Si Si Si O O O O O O O Si O O O O O Si O O O O O O O O O O Si Si Si O Si O O O Si O O O Si Si O O Si Si Si O Si O Si Si O O Si O Si Si O Hf O O Hf Hf Hf O O Hf Hf O O O O Hf O O O O Hf Hf Hf Hf Hf O O O O Hf Hf O O O Hf O Hf O O O Hf Hf O O Hf O O Hf O Hf O O O Hf Hf O O O O O O Hf O O O O O O O O O O O Ca Mg O Ca Ca O Ca Mg Mg O O O O Mg O", "tags": "0110111011010100010100100010011100100001110011011111110100010000010011112111221212211112112211111122211222221222112122222212122111112212221211111111111111111111", "positions_angstrom": [[2.528, 2.356, 7.606], [2.759, 7.972, 10.812], [9.343, 0.695, 10.272], [9.384, 2.866, 5.333], [1.51, 4.858, 14.404], [4.268, 4.74, 14.737], [9.151, 8.635, 10.555], [5.701, 1.542, 7.991], [4.349, 2.293, 10.246], [1.569, 7.841, 9.76], [9.777, 0.232, 5.602], [0.661, 6.67, 10.359], [1.121, 2.605, 8.38], [10.089, 0.237, 15.054], [4.651, 5.591, 5.063], [5.046, 5.304, 8.217], [5.757, 1.38, 6.378], [9.832, 9.785, 9.639], [10.267, 6.33, 7.418], [0.698, 4.147, 11.43], [6.161, 8.542, 7.72], [0.676, 4.146, 8.223], [3.37, 10.308, 14.092], [8.3, 8.687, 6.051], [2.06, 7.514, 8.204], [2.782, 2.344, 5.987], [3.45, 10.472, 11.469], [6.246, 7.569, 5.278], [6.214, 5.723, 7.185], [6.814, 7.82, 10.131], [0.93, 9.373, 9.685], [10.339, 5.379, 10.919], [2.756, 3.814, 5.299], [6.211, 10.37, 5.904], [7.027, 2.007, 10.156], [10.495, 1.789, 7.538], [9.468, 9.701, 8.057], [2.093, 6.323, 5.894], [4.251, 1.66, 5.765], [4.633, 9.204, 9.669], [1.524, 2.114, 9.833], [7.639, 7.682, 12.566], [6.706, 8.83, 6.224], [8.045, 3.649, 5.919], [3.988, 8.943, 11.186], [5.37, 1.28, 13.078], [3.29, 5.213, 5.882], [3.022, 8.463, 17.029], [3.434, 4.777, 12.37], [4.775, 6.636, 9.082], [3.802, 0.787, 12.884], [5.702, 4.073, 9.019], [10.836, 1.345, 14.202], [9.364, 5.661, 12.175], [1.117, 7.121, 6.932], [7.991, 1.114, 11.148], [1.428, 1.684, 5.338], [7.371, 4.934, 5.091], [9.78, 4.975, 8.184], [2.987, 5.358, 13.82], [6.162, 5.963, 5.58], [6.855, 2.518, 5.943], [9.676, 9.382, 6.486], [8.59, 4.231, 7.359], [10.389, 1.69, 5.906], [5.617, 8.021, 9.118], [3.717, 4.89, 7.412], [0.492, 8.458, 6.241], [8.516, 6.499, 13.276], [9.282, 5.099, 9.697], [5.686, 2.482, 9.39], [7.674, 8.596, 11.251], [4.544, 9.264, 22.373], [6.329, 1.787, 18.264], [10.904, 6.444, 16.481], [9.732, 3.929, 15.621], [2.794, 2.863, 21.943], [2.795, 8.112, 21.94], [4.223, 4.31, 16.728], [8.046, 6.823, 22.309], [6.858, 2.891, 14.877], [4.544, 5.448, 20.842], [6.295, 8.111, 21.941], [5.942, 0.961, 16.492], [2.653, 0.45, 16.693], [8.489, -0.023, 14.752], [10.999, 9.352, 15.183], [1.048, 0.198, 20.842], [6.132, 4.764, 16.958], [1.051, 8.115, 18.665], [1.042, 4.014, 22.366], [6.293, 9.578, 20.553], [2.584, 1.841, 18.141], [9.594, 1.793, 18.227], [6.437, 6.452, 18.124], [0.965, 9.53, 17.254], [6.691, 0.912, 14.572], [5.711, 9.461, 15.064], [1.045, 6.824, 22.309], [4.546, 1.574, 22.315], [2.795, 4.328, 20.551], [7.829, 4.471, 15.822], [4.674, 9.725, 16.895], [9.797, 9.582, 20.549], [2.797, 1.601, 20.361], [9.798, 6.853, 20.355], [9.794, 2.861, 21.936], [1.046, 9.266, 22.367], [9.829, 6.904, 18.133], [8.042, 4.012, 22.362], [6.291, 1.599, 20.355], [8.046, 1.572, 22.306], [0.99, 4.498, 16.483], [2.598, 6.871, 18.278], [6.294, 6.85, 20.357], [2.628, 3.011, 16.294], [6.293, 2.862, 21.936], [9.794, 4.331, 20.548], [9.8, 1.602, 20.353], [1.044, 5.447, 20.841], [2.797, 6.85, 20.358], [8.045, 0.196, 20.84], [1.043, 0.442, 18.746], [4.545, 4.015, 22.368], [1.02, 5.551, 18.712], [8.044, 5.448, 20.841], [4.545, 0.197, 20.846], [5.899, 8.236, 17.478], [2.776, 5.589, 16.738], [4.942, 8.407, 12.288], [4.483, 5.802, 18.628], [4.69, 0.274, 18.656], [2.798, 9.576, 20.549], [9.796, 8.114, 21.937], [8.173, 5.764, 18.859], [4.544, 6.823, 22.313], [1.045, 1.573, 22.312], [6.292, 4.329, 20.546], [9.492, 8.692, 17.408], [8.045, 9.264, 22.366], [7.974, 0.594, 18.734], [7.991, 2.911, 17.642], [9.5, 7.266, 14.248], [7.976, 6.406, 16.606], [4.455, 2.836, 18.17], [9.998, 3.241, 13.287], [0.88, 7.184, 14.713], [7.253, 10.155, 11.474], [7.93, 8.416, 15.739], [3.177, 0.695, 9.329], [11.3, 2.96, 18.002], [5.539, 3.782, 13.094], [2.203, 1.281, 14.858], [2.448, 3.241, 11.427], [2.883, 2.108, 13.041], [2.84, 6.988, 14.045], [10.171, 0.697, 16.655], [8.198, 1.941, 12.497], [4.196, 8.486, 14.051], [7.543, 5.382, 13.958]]}, "run_times": ["melt and quench of 2 cells with the learned potential PET-MAD, 64 runs (160 atoms): 2,110 to 10,808 s each on 4 vCPUs (AMD EPYC, Intel Xeon).", "r²SCAN relaxation, 128 runs (160 atoms): 82 to 822 s each on 16 vCPUs (AMD EPYC, Intel Xeon).", "HSE06 single point, 4 runs (160 atoms): 378 to 899 s each on 16 vCPUs (AMD EPYC, Intel Xeon)."]}